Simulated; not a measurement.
{"formula": "YNiBC", "space_group": "P4/nmm", "property": "electric field gradients and quadrupole couplings", "method": {"name": "r²SCAN", "program": "our DFT code", "known_error": "In our tests on 74 crystals, 83 quadrupole couplings of various elements lay typically 10% from the measured ones, and within 25% four times in five, though small ones can be far off."}, "notes": ["The gradients are for atoms at rest. Vzz is the tensor's principal value of largest size. A coupling is the size of eQVzz/h, for the isotope's tabulated quadrupole moment Q (Stone, IAEA, INDC(NDS)-0833, 2021).", "The gradient at Ni is less sure than the known error says. In our repeats of gradients over 0.3 × 10²¹ V/m² that passed our other checks, our DFT code's and VASP's sizes differed by over a quarter at 17 of 48 sites of Ni and 12 of 44 of Ir, against 4% of all others."], "caution": "Some of these results are doubtful; see the notes after them.", "structure": {"origin_choice": 2, "cell": {"a": 3.574, "c": 7.537}, "sites": [["Y", "2c", 0.25, 0.25, 0.3343], ["Ni", "2a", 0.75, 0.25, 0], ["B", "2c", 0.25, 0.25, 0.8562], ["C", "2c", 0.25, 0.25, 0.6582]], "relaxed_in": "r²SCAN", "starting_structure": "a calculated one from the Materials Project"}, "values": {"sites": {"Y": {"Vzz_1e21_V_per_m2": 4.27, "asymmetry": 0.0}, "Ni": {"Vzz_1e21_V_per_m2": 3.23, "asymmetry": 0.0, "isotope": "61Ni", "quadrupole_coupling_size_MHz": 12.7, "highest_NQR_line_MHz": 6.33}, "B": {"Vzz_1e21_V_per_m2": -1.63, "asymmetry": 0.0, "Vzz_axis": "along c (towards a neighbouring C)", "isotope": "11B", "quadrupole_coupling_size_MHz": 1.6, "highest_NQR_line_MHz": 0.8}, "C": {"Vzz_1e21_V_per_m2": -1.69, "asymmetry": 0.0}}}, "ground_state": {"method": "r²SCAN", "program": "our DFT code", "energy_above_hull_meV_per_atom": 0, "magnetic_order": "none"}, "notes_on_the_results": {"notes": ["By Löwdin's projections, B's p orbital along the axis of Vzz holds 0.98 electrons, and the two across it 0.86 each on average. These counts move charge from anions to cations, so they compare only between sites with like neighbours, and to about 0.03 electron. So small an imbalance says little about the gradient.", "At Y, Ni and C, a coarser mesh of k-points may change the gradient by up to a quarter, or by 0.04 × 10²¹ V/m² where it is small."]}, "run_times": {"this_property": ["Our DFT code, r²SCAN single point with electric field gradients (8 atoms, 4,046 k-points): 7 s on 16 vCPUs (AMD EPYC).", "Our DFT code, r²SCAN single point with electric field gradients (8 atoms, 1,960 k-points): 18 s on 4 vCPUs (AMD EPYC).", "Our DFT code, r²SCAN single point (8 atoms, 968 k-points): 14 s on 4 vCPUs (AMD EPYC).", "Together these used 4.0 vCPU-minutes."]}}